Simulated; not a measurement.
{"formula": "NaEu(SeO4)2", "space_group": "P-1", "property": "band gap", "method": {"name": "HSE06, without phonons or spin–orbit coupling", "program": "dft", "known_error": "We have no test on trivalent europium, whose empty 4f level may set the gap, and in our tests on three chalcogenides of divalent europium, whose gaps start from 4f levels, HSE06 was 1 to 1.5 eV narrower than the measured gap."}, "notes": ["The least direct gap is taken within one spin.", "HSE06's band edges were sought on its k-mesh, at points where the ground state's bands lie at or near their edges, and where its own levels pointed to a narrower gap. So a place that symmetry doesn't fix is usually taken from those bands, and is only rough.", "HSE06 with spin–orbit coupling isn't set up here for magnets.", "Spin–orbit coupling, which is left out, splits a partly filled f shell, and may change this gap markedly.", "Coordinates of k are in the reciprocal axes of the conventional cell.", "The remaining notes are on the crystal's structure and ground state.", "r²SCAN puts Eu's filled 4f levels too high, which narrows the gap of a compound of divalent Eu or closes it, and its volume can be 5% too small. It also binds trivalent Eu too weakly, by about 0.6 eV for each Eu atom beyond its usual error, in our test against measurement.", "r²SCAN can choose the wrong magnetic order, or give one to a crystal that really has none."], "caution": "The crystal's structure or ground state is in some doubt; see the notes after the results.", "values": {"band_gap_eV": 2.93, "gap_type": "indirect, but nearly direct", "valence_top_at": "zone-boundary point k = (0.5, −0.5, 0)", "conduction_bottom_at": "near k = (−0.42, 0.43, 0.49)", "least_direct_gap_eV": 2.96, "least_direct_gap_at": "zone-boundary point k = (0.5, −0.5, 0)", "band_gap_with_spin_orbit_eV": null}, "structure": {"cell": {"a": 6.713, "b": 7.005, "c": 7.23, "alpha": 79.86, "beta": 83.03, "gamma": 89.73}, "sites": [["Na", "2i", 0.0729, 0.1899, 0.2443], ["Eu", "2i", 0.3394, 0.6894, 0.3199], ["Se", "2i", 0.1278, 0.3073, 0.7223], ["Se", "2i", 0.4342, 0.7819, 0.7943], ["O", "2i", 0.0056, 0.854, 0.3554], ["O", "2i", 0.0359, 0.5158, 0.2769], ["O", "2i", 0.2145, 0.2278, 0.92], ["O", "2i", 0.282, 0.7803, 0.632], ["O", "2i", 0.294, 0.7878, -0.0047], ["O", "2i", 0.3283, 0.3805, 0.5661], ["O", "2i", 0.4259, 0.4102, 0.1875], ["O", "2i", 0.4145, 0.0276, 0.2671]], "relaxed_in": "r²SCAN", "starting_structure": "a guess, made by putting other elements into another crystal's structure, and relaxing or resizing it with learned potentials"}, "ground_state": {"method": "r²SCAN", "program": "dft", "energy_above_hull_meV_per_atom": 0, "band_gap_eV": 0.49, "magnetic_order": "ferromagnetic", "kind_of_order_is_decided_in_this_method": false}, "notes_on_the_results": {"notes": ["Both edges belong to the majority spin.", "The remaining notes are on the crystal's structure and ground state.", "Its Eu has a moment of about 6 μB, which marks it as trivalent, or nearly so. The real trivalent ion has no moment in its ground state, since its orbital moment, which is left out here, cancels its spin. r²SCAN also puts its one empty majority-spin 4f level at or just above the Fermi level, which closes any real gap or makes it far too narrow.", "The magnetic order is undecided, since the lowest states are too close to rank with confidence."]}, "run_times": {"this_property": ["HSE06 single point with band energies (24 atoms, 3×3×3 k-mesh, bands at 11 k-points, spin-polarised): 3.3 min on 16 vCPUs (Intel Xeon)."]}}